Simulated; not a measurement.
{"property": "XPS core-level shifts at a defect", "host": "quartz-type GeO₂", "formula": "GeO2", "space_group": "P3_121", "defect": "F on a site of O", "symbol": "F_O(-1)", "charge": -1, "series": ["Core-level shifts of F in quartz-type GeO₂", "Core-level shifts of the host's atoms around a guest on a site of O in quartz-type GeO₂"], "method": "Every value is calculated by DFT, and not measured, in the plane-wave PAW program VASP 6.6.1. The cell has 126 sites, on a lattice from r²SCAN in our DFT code, with one mean-value k-point, a cutoff of 410 eV, a finer grid for the density than usual and the PAW files F, Ge_d_GW and O. The start is the lowest state of this charge in an earlier search of many sites, shapes and spins, in r²SCAN and HSE06. Its relaxation is in the meta-GGA r²SCAN, as a closed shell. That state's bonds, charges and core levels are used to choose at most three atoms, within 5.5 Å of the defect. On that structure, r²SCAN, the screened hybrid HSE06 and the GGA PBEsol give each one's binding energy as the difference of two total energies (ΔSCF), without and with a whole core hole. Its electron leaves the cell, the valence electrons relax, and the atoms and the other core electrons are held. The hole has no spin, and there is no spin–orbit coupling. Such an energy holds a constant of the PAW file, so only its shift is given, from a reference in the same supercell. Our own code aligns each cell with the perfect one by its far atoms' core levels, and takes out the potential of a charged defect's images, as Kumagai and Oba's point charges (Phys. Rev. B 89, 195205) in the crystal's calculated static permittivity. Bader charges are from critic2, with the smooth valence density summed in the whole density's basins, so they can differ from all-electron ones. The warm-ups start from neutral atoms' density, which in a charged cell draws a harmless warning from VASP's mixer (BRMIX).", "definitions": "A positive shift is to a higher binding energy. It's that between two peaks of one sample, with one Fermi level, in the limit of few defects. A defect that moves the Fermi level also moves all the peaks together, which isn't counted. A charged defect's own potential is counted, with no screening by free carriers or by a nearby defect of the other sign. The initial-state part is from the Kohn–Sham core level in the ground state, and the screening part is the rest, which is negative where the electrons screen the hole better than at the reference. The final state is the one that an SCF with a closed shell reached, and there are no satellites, widths or intensities. Few atoms lie beside a dilute defect, so a shift doesn't show that its peak could be seen. A small v is a vacancy.", "lab_check": "This method missed its lab check, whose mark was a mean miss of 25%. On 36 shifts of a host's atom with one or two known bonds changed, r²SCAN's mean miss was 0.63 eV, or 56% of the measured shifts' mean size (59% in HSE06 and 52% in PBEsol). Of the 34 that were measured at 0.3 eV or more, it gave 33 the right sign and 1 almost no shift, but it gave the smaller shift of Si–H in silicon the wrong sign. All are lines of O, C, Si, Ge or As, so no metal's line was checked, and none was measured at a lone defect in a bulk crystal. They are of the same bond at a surface, at an interface or in a film, where its strain, screening and charge differ. Our shift was too large in 13 of the 14 where our defect was charged (mostly O–H), and too small in 15 of the 22 where it was neutral. On 6 shifts between two forms of a guest, mostly in heavily doped or implanted samples, r²SCAN's mean miss was 2.55 eV (89%), with every sign right. Most of that miss is from two shifts in SiO₂ between forms of opposite charge, which it made about 2.5 times too large.", "known_error": "In our tests in r²SCAN, a cell about twice as large moved 35 shifts at 16 charged defects by a mean 0.02 eV (1.5% of their mean size) and at most 0.08, and 12 shifts at 6 neutral ones by a mean 0.04 eV (6%) and at most 0.15, at a deep defect in silicon. A cutoff of 600 eV with harder PAW files for the light elements moved 20 shifts by a mean 0.01 eV (0.7%). Like atoms' core levels in the perfect cells differ by up to 0.04 eV, and mostly by under 0.01, so a shift of under 0.1 eV means little. Searching 61 defects again, with three times the random moves, found a lower state at 7 of their 183 stable charges (4%).", "lines": [{"line": "F 1s", "atom": "F1", "which": "the defect's own F", "neighbours_in_r²SCAN": "1 Ge at 1.88 Å", "Bader_charge_in_r²SCAN_e": -0.79, "against": "the line of F_O(+1) in the same crystal", "shift_eV": {"r²SCAN": -5.04, "HSE06": -5.17, "PBEsol": -4.86}, "agreement_between_methods": "The three methods agree on the sign. They span 0.31 eV, or 6% of their mean size.", "parts_in_r²SCAN_eV": {"initial_state": -4.83, "screening": -0.21}, "alignment_and_images_included_in_r²SCAN_eV": -1.08, "reference_sites_in_r²SCAN": [{"neighbours": "2 Ge at 1.88 to 1.92 Å", "Bader_charge_e": -0.74}]}, {"line": "Ge 2p", "atom": "Ge2", "which": "the Ge whose bonds the defect changes most, or one of several such, which is on or near a site of its own, 1.3 Å from the nearest part of the defect", "neighbours_in_r²SCAN": "3 O at 1.79 to 1.86 Å, 1 F at 1.88 Å and 1 Ge at 2.48 Å", "Bader_charge_in_r²SCAN_e": 2.14, "against": "the line of Ge in the perfect crystal", "shift_eV": {"r²SCAN": -1.31, "HSE06": -1.33, "PBEsol": -1.28}, "agreement_between_methods": "The three methods agree on the sign. They span 0.05 eV, or 4% of their mean size.", "parts_in_r²SCAN_eV": {"initial_state": -0.94, "screening": -0.37}, "alignment_and_images_included_in_r²SCAN_eV": -0.53, "reference_sites_in_r²SCAN": [{"neighbours": "4 O at 1.75 to 1.76 Å", "Bader_charge_e": 2.52}]}, {"line": "O 1s", "atom": "O10", "which": "of the O at and around the defect, the one with the largest initial-state shift, which is on or near a site of its own, 2.7 Å from the nearest part of the defect", "neighbours_in_r²SCAN": "2 Ge at 1.73 to 1.86 Å", "Bader_charge_in_r²SCAN_e": -1.25, "against": "the line of O in the perfect crystal", "shift_eV": {"r²SCAN": -1.62, "HSE06": -1.67, "PBEsol": -1.56}, "agreement_between_methods": "The three methods agree on the sign. They span 0.11 eV, or 7% of their mean size.", "parts_in_r²SCAN_eV": {"initial_state": -1.34, "screening": -0.28}, "alignment_and_images_included_in_r²SCAN_eV": -0.51, "reference_sites_in_r²SCAN": [{"neighbours": "2 Ge at 1.75 to 1.76 Å", "Bader_charge_e": -1.26}]}], "structure_in_r²SCAN": {"shape": "One F lies between the sites, with 1 Ge at 1.88 Å. A 2-fold site of O is empty, 1.46 Å from the F. Of the host's other atoms, these have drawn together: Ge–Ge from 3.16 to 2.48 Å.", "largest_force_eV_per_Å": 0.03, "triplet_above_the_closed_shell_at_this_structure_and_k_point_eV": 3.75, "nearest_and_most_shifted_atoms": {"columns": "atom, x, y and z (Å from the defect's middle), Bader charge (e), and initial-state shift (eV; F 1s, Ge 2p and O 1s) from its own site in the perfect crystal, or for one of the defect's own atoms from its reference", "rows": ["F1 -0.727 0.066 -0.049 -0.79 -4.83", "Ge2 0.767 0.679 -1.004 +2.14 -0.94", "Ge3 1.752 -1.136 0.377 +1.76 -0.98", "O4 0.342 2.371 -0.600 -1.24 -1.04", "O5 -2.010 1.884 1.310 -1.24 -0.77", "O6 0.746 -2.524 0.930 -1.26 -0.82", "O7 -2.383 -1.824 -0.918 -1.25 -0.61", "O8 0.076 0.258 -2.618 -1.26 -0.98", "Ge9 -1.680 0.599 2.453 +2.51 -0.54", "O10 2.412 1.166 -1.712 -1.25 -1.34", "O11 -2.298 -0.969 1.968 -1.25 -0.52", "O12 -2.467 1.342 -1.902 -1.25 -0.62", "O13 2.718 -0.947 1.884 -1.25 -0.79", "O14 2.899 -1.761 -0.844 -1.27 -1.03", "Ge15 -0.767 2.917 0.627 +2.50 -0.72", "Ge16 -3.235 -1.355 0.535 +2.52 -0.49"]}, "references": {"F_O(+1)": "One F lies on a 2-fold site of O, with 2 Ge at 1.88 to 1.92 Å."}, "primitive_cell_Å": ["4.9873 0.0000 0.0000", "-2.4936 4.3191 0.0000", "0.0000 0.0000 5.6746"], "supercell_matrix": [[0, 1, -2], [2, -1, 0], [-3, -2, 0]], "nearest_image_Å": 12.4}, "run_times": ["r²SCAN relaxation in VASP, with core levels and a triplet's single point, 2 runs (126 atoms): 1,138 to 1,260 s each on 16 vCPUs (AMD EPYC, Intel Xeon).", "r²SCAN relaxation of the perfect cell in VASP, with core levels (126 atoms): 855 s on 16 vCPUs (AMD EPYC).", "r²SCAN single point in VASP, and its Bader charges in critic2, 3 runs (126 atoms): 316 to 550 s each on 16 vCPUs (AMD EPYC, Intel Xeon).", "r²SCAN single points without a core hole and with each, in VASP, from a semilocal warm-up, 4 runs (126 atoms): 389 to 727 s each on 16 vCPUs (AMD EPYC, Intel Xeon).", "HSE06 single point without a core hole, in VASP, from a semilocal warm-up, 3 runs (126 atoms): 1,055 to 1,516 s each on 16 vCPUs (AMD EPYC, Intel Xeon).", "HSE06 single point with a core hole, in VASP, from a semilocal warm-up, 6 runs (126 atoms): 1,189 to 1,854 s each on 16 vCPUs (AMD EPYC, Intel Xeon).", "PBEsol single points without a core hole and with each, in VASP, from a semilocal warm-up, 4 runs (126 atoms): 196 to 651 s each on 16 vCPUs (AMD EPYC, Intel Xeon).", "PBEsol single point without a core hole, in VASP, from a semilocal warm-up (126 atoms): 123 s on 16 vCPUs (AMD EPYC)."]}